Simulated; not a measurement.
{"formula": "LaAtBr", "space_group": "Cmcm", "property": "electric field gradients and quadrupole couplings", "method": {"name": "r²SCAN+rVV10", "program": "dft", "known_error": "In our tests on 74 crystals, 83 quadrupole couplings of various elements lay typically 10% from the measured ones, and within 25% four times in five, though small ones can be far off."}, "notes": ["The gradients are for atoms at rest. Vzz is the tensor's principal value of largest size. A coupling is the size of eQVzz/h, for the isotope's tabulated quadrupole moment Q (Stone, IAEA, INDC(NDS)-0833, 2021).", "Spin–orbit coupling is left out, which can move the gradients at and beside At. In our tests it moved some heavy elements' by next to nothing, and Bi's in Bi₂Se₃ by over half.", "We haven't compared a gradient at At with measurement, so the known error doesn't cover it.", "The remaining notes are on the crystal's structure and ground state.", "Nearly all the compounds of At from which the hull is built are copies of like elements' compounds, so a missing competing phase is likelier than usual.", "Spin–orbit coupling, left out unless a result names it, is strong in At. In our r²SCAN tests it raised four astatides' formation energies by 0.2 eV per At atom, lowered KAtF₄'s by as much, and narrowed the astatides' gaps by up to 0.9 eV."], "caution": "Some of these results are doubtful; see the notes after them.", "structure": {"cell": {"a": 5.417, "b": 14.424, "c": 5.45}, "sites": [["La", "4c", 0, 0.2498, 0.25], ["At", "4c", 0, 0.6043, 0.25], ["Br", "4c", 0, 0.8634, 0.25]], "relaxed_in": "r²SCAN+rVV10", "starting_structure": "a guess, made by putting other elements into another crystal's structure, with its cell estimated from like compounds, by learned potentials and a fit to DFT's volumes"}, "values": {"sites": {"La": {"Vzz_1e21_V_per_m2": 5.57, "asymmetry": 0.11, "isotope": "139La", "quadrupole_coupling_size_MHz": 27.7, "highest_NQR_line_MHz": 5.94}, "At": {"Vzz_1e21_V_per_m2": 2.05, "asymmetry": 0.09}, "Br": {"Vzz_1e21_V_per_m2": -3.93, "asymmetry": 0.01, "Vzz_axis": "along b", "isotope": "79Br", "quadrupole_coupling_size_MHz": 29.4, "highest_NQR_line_MHz": 14.7}}}, "ground_state": {"method": "r²SCAN+rVV10", "program": "dft", "energy_above_hull_meV_per_atom": 32, "magnetic_order": "none"}, "notes_on_the_results": {"notes": ["By Löwdin's projections, Br's p orbital along the axis of Vzz holds 1.82 electrons, and the two across it 1.76 each on average. These counts move charge from anions to cations, so they compare only between sites with like neighbours, and to about 0.03 electron. In our tests an imbalance of under 0.2 electron followed the gradient poorly.", "At La and At, a coarser mesh of k-points may change the gradient by up to a quarter, or by 0.04 × 10²¹ V/m² where it is small.", "The remaining notes are on the crystal's structure and ground state.", "The crystal's relaxation began in space group P2_1/m with 6 atoms in the primitive cell, and ended within 0.03 Å of the higher symmetry of space group Cmcm."]}, "run_times": {"this_property": ["r²SCAN+rVV10 single point with electric field gradients, 2 runs (6 atoms): 25 s (900 k-points) and 39 s (1,936 k-points) on 16 vCPUs (Intel Xeon).", "r²SCAN+rVV10 single point (6 atoms, 420 k-points): 20 s on 16 vCPUs (Intel Xeon).", "Together these used 22 vCPU-minutes."]}}